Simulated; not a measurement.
{"formula": "LaMg3Rh4", "space_group": "P4/mmm", "property": "Bader charges", "method": {"name": "r²SCAN, with Bader's analysis of the density", "program": "our DFT code", "known_error": "In our tests on over 100 crystals, our DFT code's and VASP's mean charges of an element differed by 0.01 e in the median, and by about 0.3 e at most, in perchlorates, where our DFT code's match a calculation with all the electrons."}, "notes": ["A Bader charge is not an oxidation state: in a salt it's usually smaller, and in an alloy it also counts how the atoms share the space.", "Our own script averages the atoms' charges, and gives any maximum of the density on a bond between two like atoms of a non-metal or metalloid to those atoms.", "Electrons between the atoms, as in an electride, count as an atom's unless the density has a maximum there."], "values": {"mean_charges_e": {"La": 1.15, "Mg": 1.57, "Rh": -1.47}, "mean_basin_volumes_Å3": {"La": 18.4, "Mg": 5.5, "Rh": 24.6}}, "structure": {"cell": {"a": 4.545, "c": 6.457}, "sites": [["La", "1a", 0, 0, 0], ["Mg", "1b", 0, 0, 0.5], ["Mg", "1c", 0.5, 0.5, 0], ["Mg", "1d", 0.5, 0.5, 0.5], ["Rh", "4i", 0, 0.5, 0.2658]], "relaxed_in": "r²SCAN", "starting_structure": "a calculated one from the Alexandria database"}, "ground_state": {"method": "r²SCAN", "program": "our DFT code", "energy_above_hull_meV_per_atom": 52, "magnetic_order": "none"}, "run_times": {"this_property": ["Our DFT code, r²SCAN single point with Bader charges (8 atoms, 640 k-points): 16 s on 4 vCPUs (AMD EPYC)."]}}